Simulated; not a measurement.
{"formula": "AuNpI5", "space_group": "C2/c", "property": "magnetic ground state among collinear orders", "method": {"name": "r²SCAN+rVV10", "program": "dft", "known_error": "On compounds of Ce, Yb and the actinides in our tests, it told rightly whether a magnet has a net moment or is an antiferromagnet in 29 of 41, and gave moments to 30 of 43 that have no magnetic order."}, "notes": ["The moments are spins alone, and a site's is that within a sphere whose radius is about 0.4 of its atom's shortest bond.", "A label such as I2 counts that element's sites, in the structure's order.", "The values with spin–orbit coupling rest on a further run, with no atom moved and the spins started along c. All the others leave it out. A small change in an actinide's spin doesn't show that the coupling matters little.", "A partly filled 5f shell has several states in r²SCAN, and a calculation can end in one that is up to 0.1 eV per atom above the lowest, with another gap and another ranking of the magnetic orders.", "The moments on neptunium are the spins alone, without the orbital moment, which opposes the spin and is usually as large or larger. The real moments on neptunium, and their order, may be quite different, or they may vanish.", "r²SCAN puts the filled 5f levels of neptunium too high and the empty ones too low, so the real gap may be much wider than r²SCAN's, as it was by 1.5 to 2 eV in our tests of three dioxides."], "caution": "Some of these results are doubtful; see the notes after them.", "structure": {"cell": {"a": 11.463, "b": 10.174, "c": 11.21, "beta": 117.37}, "sites": [["Au", "4e", 0, 0.5833, 0.25], ["Np", "4c", 0.25, 0.25, 0], ["I", "4e", 0, 0.8512, 0.25], ["I", "8f", 0.1201, 0.1981, 0.1653], ["I", "8f", 0.1722, 0.4641, 0.4737]], "relaxed_in": "r²SCAN+rVV10", "starting_structure": "a calculated one from the Alexandria database"}, "values": {"magnetic_order": "antiferromagnetic", "kind_of_order_is_decided_in_this_method": true, "net_moment_μB_per_formula_unit": 0.0, "site_moments_μB": {"Np": [3.17, -3.17], "I2": [0.07, -0.07], "I3": [0.04, -0.04]}, "with_spin_orbit": {"sizes_of_spin_moments_μB": {"Np": 3.01}}, "without_it_on_the_same_k_points": {"sizes_of_spin_moments_μB": {"Np": 3.17}}, "list_of_orders": [{"order": "the ground state's order (spins opposed in none of the Np–Np pairs at 5.89 Å and half at 7.57 Å)", "energy_meV_per_magnetic_atom": -2.9}, {"order": "spins opposed in all of the Np–Np pairs at 5.89 Å and all at 7.57 Å", "energy_meV_per_magnetic_atom": -2.2}, {"order": "spins opposed in all of the Np–Np pairs at 5.89 Å and none at 7.57 Å", "energy_meV_per_magnetic_atom": -1.9}, {"order": "spins opposed in half of the Np–Np pairs at 5.89 Å and half at 7.57 Å", "energy_meV_per_magnetic_atom": -1.2}, {"order": "parallel spins", "energy_meV_per_magnetic_atom": 0}]}, "ground_state": {"method": "r²SCAN+rVV10", "program": "dft", "energy_above_hull_meV_per_atom": 86}, "notes_on_the_results": {"notes": ["By their coarse meshes of k-points, the list's energies can be several meV off.", "Spins are parallel out to 5.89 Å, and opposed in half of the Np–Np pairs at 7.57 Å and in half at 7.66 Å. The spins form alternating (1 1 −1) layers, 7.0 Å apart. The pairs that I bridges at over 140° are Np–I–Np at 5.89 Å (141°), all parallel.", "This is the lowest state found from 12 collinear starts. The list's distances and energies, per Np, are from rougher runs with fewer k-points, on the structure relaxed from parallel spins. With the full k-points, and relaxed only where that promised a gain, this state lies 3.0 meV per Np below parallel spins. Relaxing this order promised next to no gain, so its structure is the one to which the parallel start relaxed. The list leaves out further states, from −0.8 up.", "The ground state's band edges weren't searched for again with spin–orbit coupling, so its gap with that may be too wide."]}}